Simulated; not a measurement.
{"property": "binding of a point defect to a dislocation", "host": "BP", "host_structure": "zinc-blende", "dislocation": "30° Shockley partial", "burgers_vector": "1/6⟨112⟩, 1.85 Å long", "line": "⟨110⟩", "glide_plane": "{111}", "core": "P core", "form": "glide set, with its core atoms paired along the line", "defect": "P in place of B", "series": ["Substitutes for B, and its vacancy, at the 30° Shockley partial (P core) in BP, by defect", "P in place of B at the dislocations of BP, by dislocation"], "definition": "The defect's energy in the perfect crystal less that at its best place found at the core, each over the same cell without it, so that a positive value means attraction. The defect is defined by the atoms added and removed, and may take any shape. The main value has the Fermi level at the middle of each method's own gap, and on each side the charge that HSE06 makes stable there, among those found. The cores' own bands keep their filling.", "cell": "A periodic cell of 576 atoms, 12.8 Å long along the line, has two straight dislocations of opposite sign, joined by a ribbon of intrinsic stacking fault. Each lies 15 Å from the nearest other, and the cell was strained to cancel its mean stress, except along the line. The two cores are chemically unlike, and can carry opposite charges, which shifts each one's electrostatic potential. One dislocation takes the defect.", "method": "Plane-wave PAW DFT in our DFT code, at 0 K, with no vibrations or spin–orbit coupling. Every run has a cutoff of 330 eV (the middle of its fade, and below the program's default for many elements) and Gaussian smearing of 0.01 eV. r²SCAN relaxed the structures, at its own lattice. The values in HSE06 and a dielectric-dependent r²SCAN hybrid (11.4% exact exchange, which is 1/ε∞ in r²SCAN) are single points on those. Each supercell's energy follows our DFT code's search for lower electronic states, magnetic ones included. The reference is a perfect supercell of 576 atoms with the same length along the line. Forces are under 0.02 eV/Å, at the k-point (¼, ¼, ¼). Charged cells have Kumagai and Oba's correction, with r²SCAN's static permittivity (a mean of 8.8), and the two cells are aligned by the potential at the atoms farthest from the cores. A charge counts only where our own test finds its carriers bound to the defect, and not spread through the cell or along a core. A carrier that only a hybrid's own relaxation would trap is missed.", "search": "At the core the learned potential PET-MAD made 68 relaxations, from unlike sites and from random leaps. At each charge of the main search another learned potential relaxed 46 starts. DFT relaxed 31 structures: the lowest of those and some sites picked for their strain or bonding, and at other charges its own lowest and some with a bond opened. The perfect crystal was searched likewise, with 9 in DFT.", "known_errors": "This kind of calculation missed its small check against measurements. In Si, r²SCAN binds neutral O 44% and neutral B 90% more strongly than measured, and neutral Au 53% more weakly, though measurements average over sites. A weaker check of sites, mostly against images of nitride alloys, passed with 9 of 10: in eight cases in GaN, AlN and diamond (four from one experiment) r²SCAN puts the solute on the observed side of the core, as its size alone would, and in GaN it picks the dislocation that gathers more Al, but not the one that gathers more Mg. Binding energies in other hosts, and the charge levels, are unchecked. In 15 repeats, a cell with 1.8 times the atoms changed r²SCAN's binding by 0.025 eV (3%) on average, and by up to 0.08 eV (20%) for a charged dopant in GaAs. In 5, a longer line changed it by 0.016 eV (1%) on average. In 29 random cases, two searches from different seeds, one twice as wide and neither with exchanges of atoms, gave main values within 0.05 eV in 25. For a vacancy and an interstitial in SiC they differed by 0.6 and 0.7 eV (19 and 66%). In 6 cases the energy at some charge differed by over 0.1 eV, so the other charges and the levels are less sure. On 67 bindings in 14 semiconductors, r²SCAN in VASP differed by 0.024 eV (2%) on average, and at most by 0.18 eV (43%), for Cu in InP. That leaves out five in which VASP ended in another spin state, and those in which it gave no value. In 58 tests of r²SCAN, PBEsol and RPBE on small cells, these settings gave forces within 0.5% of those at 600 eV with the default cores.", "charge": {"at_the_core": 0, "in_the_perfect_crystal": 2}, "binding_energy_eV": {"r²SCAN": 1.02, "HSE06": 0.85, "dielectric-dependent r²SCAN hybrid": 0.94}, "by_charge": {"+2": {"r²SCAN at the core": "4 P at 2.12–2.29 Å, 0.0 μB, and metastable, as freeing carriers to a band gains 0.06 eV", "r²SCAN in the perfect crystal": "4 P at 2.16 Å, 0.0 μB"}, "+1": {"r²SCAN at the core": "4 P at 2.14–2.31 Å, 1.0 μB", "r²SCAN in the perfect crystal": "4 P at 2.19 Å, 1.0 μB", "binding_eV": {"r²SCAN": 0.87, "HSE06": 0.93}}, "0": {"r²SCAN at the core": "4 P at 2.15–2.29 Å, 0.0 μB", "r²SCAN in the perfect crystal": "4 P at 2.21 Å, 0.0 μB", "binding_eV": {"r²SCAN": 1.57, "HSE06": 1.79}}, "−1": {"r²SCAN at the core": "4 P at 2.19–2.31 Å, 1.0 μB", "r²SCAN in the perfect crystal": "not calculated"}, "−2": {"r²SCAN at the core": "4 P at 2.11–2.20 Å, 0.0 μB, but not stable while the clean core is neutral, so the core itself may hold these carriers", "r²SCAN in the perfect crystal": "leaves electrons in a band"}}, "charge_levels": {"about": "Transitions between the charges that count, in eV above the perfect crystal's valence edge, so with no shallow, hydrogen-like ones. HSE06 has only the charges that r²SCAN makes stable in or near its gap, at the core or in the crystal. The core's are given only within the window in which the clean core stays neutral, as judged by the clean array's bands and by opening a bond to trap two carriers.", "r²SCAN": {"crystal's_gap": 1.42, "in_the_perfect_crystal": {"+2/+1": 0.8, "+1/0": 1.17}, "window": [0.15, 1.15], "at_the_core": {"+1/0": 0.47}, "binding_eV_with_the_Fermi_level_at_the_window's_ends": [1.56]}, "HSE06": {"crystal's_gap": 1.96, "in_the_perfect_crystal": {"+2/+1": 1.25, "+1/0": 1.65}, "window": [0.16, 1.68], "at_the_core": {"+2/+1": 0.26, "+1/0": 0.79, "0/−1": 1.57}, "binding_eV_with_the_Fermi_level_at_the_window's_ends": [-0.06, 1.89]}}, "by_place": {"about": "r²SCAN's binding at each unlike place that it relaxed, with the charge 0 there and in the perfect crystal.", "columns": ["x from the core's middle (Å)", "y", "the clean site's volume (% over the crystal's)", "nearest atoms", "binding (eV)"], "rows": [[0.3, 2.4, 7.0, "4 P at 2.15–2.29 Å", 1.57], [-1.5, -0.2, 7.5, "4 P at 2.18–2.28 Å", 1.55], [1.4, -0.2, 7.2, "4 P at 2.17–2.30 Å", 1.54], [0.3, 2.4, 5.9, "4 P at 2.15–2.29 Å", 1.54], [-1.5, -0.2, -0.1, "4 P at 2.12–2.35 Å", 1.47], [1.5, -0.1, -1.2, "4 P at 2.09–2.22 Å", 1.17], [-2.6, 2.5, 0.9, "4 P at 2.19–2.22 Å", 0.68], [-6.5, -7.9, 0.0, "4 P at 2.19–2.21 Å", 0.06, "between the dislocations"], [0.8, -5.5, -3.3, "4 P at 2.13–2.19 Å", -0.07]]}, "structures_in_r²SCAN": {"about": "Of the main states. Atoms are given in Å from the guest, with z along the line, and at the core y normal to {111}. The crystal's nearest neighbours are 1.96 Å apart. A Löwdin charge depends on its basis, and suits only a comparison of the two places.", "clean_core": {"period_ang": 6.42, "in_6.42_ang_of_line": {"rings_of_3_4_5_or_7_atoms": {"5": 3}, "atoms_without_their_four_usual_neighbours": {"P bonded to 3 B and 1 P": 2}}, "shortest_and_longest_bonds_ang": {"B–P": [1.9, 2.08], "P–P": [2.35, 2.35]}, "least_and_greatest_bond_angle_deg": [92, 123]}, "at_the_core": {"ang_from_the_core's_middle": 2.4, "side": "away from the extra half-plane (stretched)", "clean_site's_Voronoi_volume_percent_over_the_crystal's": 7.0, "clean_site's_neighbours": {"P": 4}, "electron's_potential_energy_at_the_clean_site_over_the_far_atoms'_eV": -0.64, "nearest_atoms": "4 P at 2.15–2.29 Å", "ang_off_its_site": 0.29, "host_atoms_that_moved_over_0.3_bonds": 0, "Lowdin_charge_e": 0.16, "moment_added_to_the_cell_muB": 0.0, "atoms": ["P 0.00 0.00 0.00", "P 1.17 -0.51 -1.74", "P 0.10 2.23 -0.23", "P -2.09 -0.44 -0.73", "P 1.41 -0.51 1.73", "B -2.81 0.24 1.00", "B 0.19 0.16 3.05", "B 1.37 -2.44 -1.42", "P -1.78 -0.43 2.59", "B -0.84 2.84 1.33", "B -2.05 -2.41 -0.93", "B 1.34 -2.45 1.90", "B 0.07 0.16 -3.39", "B 3.01 0.22 -1.60", "B 2.01 2.82 -0.13", "B -0.86 2.82 -1.90"]}, "in_the_perfect_crystal": {"nearest_atoms": "4 P at 2.16 Å", "ang_off_its_site": 0.0, "host_atoms_that_moved_over_0.3_bonds": 0, "Lowdin_charge_e": 0.34, "moment_added_to_the_cell_muB": 0.0, "charge_correction_eV": 0.41, "atoms": ["P 0.00 0.00 0.00", "P 1.02 -0.72 1.76", "P 1.02 -0.72 -1.76", "P 0.00 2.16 0.00", "P -2.04 -0.72 0.00", "B -0.01 0.01 3.25", "B -0.01 0.01 -3.25", "B -0.94 2.64 -1.64", "B -0.94 2.64 1.64", "B -2.81 0.01 -1.64", "B -2.81 0.01 1.64", "B 1.89 2.64 0.00", "B -1.86 -2.67 0.00", "B 2.82 0.01 -1.61", "B 0.93 -2.67 -1.61", "B 2.82 0.01 1.61", "B 0.93 -2.67 1.61"]}}, "run_times": ["r²SCAN relaxation of the host alone in the dipole's cell, with a search for lower electronic states, in our DFT code (576 atoms): 23 s on one H100.", "a search of a defect's sites and shapes, with the learned potential PET-MAD, 2 runs (576 atoms): 262 to 417 s each on 16 vCPUs (AMD EPYC).", "r²SCAN relaxation of the defect in the dipole's cell, with a search for lower electronic states, in our DFT code, 31 runs (576 atoms): 19 to 43 s each on one H100.", "relaxations with a learned potential, and not DFT, 9 runs (576 atoms): 4 to 11 s each on one shared H100.", "r²SCAN relaxation of the host after the guest has left, in the dipole's cell, with a search for lower electronic states, in our DFT code, 2 runs (576 atoms): 22 to 27 s each on one H100.", "HSE06 single point of the defect in the dipole's cell, with a search for lower electronic states, in our DFT code, 5 runs (576 atoms): 34 to 43 s each on one H100.", "HSE06 single point of the host alone in the dipole's cell, with a search for lower electronic states, in our DFT code (576 atoms): 33 s on one H100.", "r²SCAN relaxation of carriers that the clean core traps, in the dipole's cell, with a search for lower electronic states, in our DFT code, 2 runs (576 atoms): 20 to 26 s each on one H100.", "HSE06 single point of carriers that the clean core traps, in the dipole's cell, with a search for lower electronic states, in our DFT code (576 atoms): 36 s on one H100.", "dielectric-dependent r²SCAN hybrid single point of the defect in the dipole's cell, with a search for lower electronic states, in our DFT code (576 atoms): 43 s on one H100.", "dielectric-dependent r²SCAN hybrid single point of the host alone in the dipole's cell, with a search for lower electronic states, in our DFT code (576 atoms): 44 s on one H100.", "r²SCAN relaxation of the host alone in the perfect supercell, with a search for lower electronic states, in our DFT code (576 atoms): 20 s on one H100.", "r²SCAN relaxation of the defect in the perfect supercell, with a search for lower electronic states, in our DFT code, 9 runs (576 atoms): 18 to 41 s each on one H100.", "HSE06 single point of the defect in the perfect supercell, with a search for lower electronic states, in our DFT code, 3 runs (576 atoms): 34 to 46 s each on one H100.", "HSE06 single point of the host alone in the perfect supercell, with a search for lower electronic states, in our DFT code (576 atoms): 32 s on one H100.", "dielectric-dependent r²SCAN hybrid single point of the defect in the perfect supercell, with a search for lower electronic states, in our DFT code (576 atoms): 39 s on one H100.", "dielectric-dependent r²SCAN hybrid single point of the host alone in the perfect supercell, with a search for lower electronic states, in our DFT code (576 atoms): 41 s on one H100."]}